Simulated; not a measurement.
{"material": "I4/mcm Ta₅Ge₃(110) on P6₃/mmc Ti₂GaN(0001)", "family": "joints between two conductors", "design": {"substrate": "Ti2GaN", "film": "Ta5Ge3", "fit": 1}, "method": "One abrupt interface between two stoichiometric slabs in vacuum, at 0 K, with the film strained to the substrate. Indices are on the axes of each space group's standard setting. Each crystal was relaxed beforehand in r²SCAN+rVV10 in VASP. The learned potential PET-MAD ranked its faces and endings, and with D3 chose the arrangement, and but for magnetic metals and some other magnets set the film's thinning and inner displacements and each slab's far face, which DFT holds as they are. r²SCAN+rVV10 in our DFT code (PAW, 480 eV, dipole correction) relaxed up to 6 Å on each side of the interface, and the same atoms of each slab alone, for up to three pairs of endings. The values are those of the pair with the highest work of separation less the cost of its two cuts, which is the potential's less what the bare slabs gain in DFT.", "check_against_measurements": {"summary": "The works were compared with published values for 30 pairs. The 6 pairs of solid elements, whose values rest on estimated surface energies, were 0.27 J/m² off (root mean square), but the 24 of a metal on a carbide, nitride or boride, mostly measured as liquid drops and then raised by 28% (the median by which the solid metals' calculated surface energies exceed their liquids' measured surface tensions), were 1.3 J/m² too high on average, and their differences hardly beat predicting none (1.15 against 1.26 J/m²). The work functions of 41 faces, nearly all of elements, were 0.31 eV off, and 0.11 eV too low on average. Works between other compounds, and the distance, are unchecked. About a fifth of the library was added after this comparison: most of its magnets, ordered alloys and semimetals, every crystal of over 24 atoms, and those with Pr, Nd or a noble gas.", "properties": {"work of separation": {"bar": "missed, with an error in a change of 1.18 J/m², against a bar of 0.45 and 1.44 for predicting no change", "least_change_taken_as_resolved": "1.45 J/m²"}, "contact potential": {"bar": "missed, with an error in a change of 0.41 eV, against a bar of 0.30 and 0.82 for predicting no change", "least_change_taken_as_resolved": "0.45 eV"}}}, "warnings": ["Nothing tests how far the two crystals would react in time, or whether this interface could be grown. Other faces, endings or oxygen contents can give very different values."], "substrate": {"formula": "Ti2GaN", "space_group": "P6_3/mmc", "lattice_lengths_A": [2.993, 2.993, 13.243], "face": "(0001)", "cells_in_the_ending": 1, "outer_planes_before_relaxing": "Ti, N at 1.2 Å, Ti at 2.3 Å", "on_the_relaxed_bare_face": "each element's outermost atom lies at a depth of 0.0 Å for Ti, 1.1 Å for N and 4.4 Å for Ga", "bare_work_function_eV": 4.86}, "film": {"formula": "Ta5Ge3", "space_group": "I4/mcm", "lattice_lengths_A": [10.078, 10.078, 5.142], "face": "(110)", "cells_in_the_ending": 1, "outer_planes_before_relaxing": "Ta₂Ge, Ta₂ at 1.1 Å, Ta₂Ge₂ at 2.5 Å", "on_the_relaxed_bare_face": "each element's outermost atom lies at a depth of 0.0 Å for Ge and 0.1 Å for Ta", "note": "The lattice lengths are the unstrained crystal's, and the bare levels the strained film's.", "bare_work_function_eV": 4.1}, "fit": "1 cell of Ta₅Ge₃(110) on 5 of Ti₂GaN(0001), with [001] along [1-100], in 38.8 Å² and 72 atoms; the film is strained by +5.0% and +0.8% in the plane and −1.6% along its normal", "values": {"work_of_separation_J_per_m2": 4.88, "shortest_distance_across_A": 2.74, "contact_potential_eV": -0.77}, "standard_errors": {}, "definitions": {"work_of_separation_J_per_m2": "The energy to part the interface into two relaxed slabs, with the film still strained.", "shortest_distance_across_A": "The shortest distance between an atom of the substrate and one of the film.", "contact_potential_eV": "The film's work function less the substrate's, on the bare faces that join."}, "search": ["the learned potential PET-MAD, with D3's dispersion, relaxed 48 placings of 6 pairs of endings, and has a work of separation of 5.49 J/m² for this one", "Ti₂GaN ends, before relaxing and in one cell of its face, in Ti, N at 1.2 Å, Ti at 2.3 Å", "Ta₅Ge₃ ends, before relaxing and in one cell of its face, in Ta₂Ge, Ta₂ at 1.1 Å, Ta₂Ge₂ at 2.5 Å"], "other_endings": ["in the same DFT with Ta₅Ge₃ ending in Ge, Ta₂Ge at 1.1 Å, Ta₂ at 2.1 Å (the cut goes through a plane of Ge₂, and leaves it partly filled, with Ge), which ranks 0.39 J/m² behind: contact potential −0.17 eV and work of separation 4.48 J/m², with a bare work function of 4.69 eV for Ta₅Ge₃ and Ge–Ti nearest across (its joined cell's furthest atom, of Ge, moved 0.44 Å)", "in the same DFT with Ta₅Ge₃ ending in Ge₂, Ta₂Ge at 1.1 Å, Ta₂ at 2.1 Å, which ranks 0.49 J/m² behind: contact potential +0.04 eV and work of separation 4.41 J/m², with a bare work function of 4.91 eV for Ta₅Ge₃ and Ge–Ti nearest across (its joined cell's furthest atom, of Ge, moved 0.25 Å)"], "bonding": "shortest distance across 2.74 Å (Ge–Ti, the film's atom first); contacts within 1.17 times their covalent radii and 0.7 Å of both atoms' shortest: Ge–Ti 7.7 per nm² at 2.74–2.79 Å, Ta–Ti 30.9 per nm² at 2.76–3.34 Å", "structure": {"cell_A": [[0.0, 5.184, 0.0], [-7.483, -2.592, 0.0], [0.0, 0.0, 40.32]], "symbols": "Ga Ti N Ti Ga Ti N Ti Ga Ti N Ti Ga Ti N Ti Ga Ti N Ti Ga Ti N Ti Ga Ti N Ti Ga Ti N Ti Ga Ti N Ti Ga Ti N Ti Ge Ge Ta Ta Ge Ta Ta Ta Ta Ge Ge Ta Ta Ge Ta Ta Ge Ge Ta Ta Ge Ta Ta Ta Ta Ge Ge Ta Ta Ge Ta Ta", "substrate_atoms": 40, "positions_from_the_learned_potential_A": [[-5.99, 1.73, 7.19], [-4.49, 0.86, 9.34], [-5.99, 0.0, 10.5], [-5.99, 1.73, 11.65], [-4.49, 0.86, 13.79], [-6.0, 1.72, 15.94], [-5.98, -0.02, 17.09], [-4.49, 0.88, 18.23], [-3.0, 1.73, 7.19], [-1.5, 0.86, 9.34], [-3.0, 0.0, 10.5], [-3.0, 1.73, 11.65], [-1.5, 0.86, 13.79], [-2.99, 1.73, 15.91], [-3.0, 0.02, 17.03], [-1.5, 0.88, 18.22], [-4.49, -0.87, 7.19], [-3.0, 3.46, 9.34], [-4.49, 2.59, 10.5], [-4.49, -0.86, 11.65], [-2.99, 3.46, 13.79], [-4.51, -0.86, 15.91], [-4.52, 2.6, 17.06], [-3.0, 3.48, 18.13], [-0.0, 1.73, 7.19], [-5.99, -1.73, 9.34], [-0.0, 0.0, 10.5], [-0.01, 1.73, 11.65], [-5.99, -1.73, 13.79], [-7.47, -0.87, 15.94], [-0.01, 5.17, 17.09], [-6.03, -1.76, 18.3], [-1.5, 4.32, 7.19], [-0.0, 3.46, 9.34], [-1.5, 2.59, 10.5], [-1.5, 4.32, 11.65], [-0.0, 3.46, 13.79], [-1.48, 4.32, 15.91], [-1.47, 2.6, 17.06], [-7.45, 0.83, 18.29], [-6.73, 0.47, 33.13], [-6.74, -2.12, 33.13], [-4.51, 1.77, 32.11], [-1.49, 1.77, 32.11], [-2.99, -0.82, 32.11], [-0.46, 4.36, 31.04], [-5.53, -0.82, 31.04], [-2.99, 3.06, 29.67], [-3.0, 0.47, 29.67], [-5.5, 1.77, 29.66], [-0.49, 1.77, 29.66], [-5.58, -0.82, 28.24], [-0.4, 4.36, 28.23], [-2.99, -0.83, 27.32], [-1.47, 1.77, 27.17], [-4.52, 1.77, 27.17], [-6.74, -2.12, 26.16], [-6.74, 0.47, 26.16], [-4.53, -0.83, 25.17], [-1.47, 4.36, 25.17], [-2.99, 1.74, 25.03], [-0.43, 1.77, 24.06], [-5.56, 1.77, 24.06], [-2.99, 0.45, 22.69], [-3.0, 3.06, 22.71], [-5.53, -0.79, 22.73], [-0.46, 4.39, 22.73], [-5.8, 1.75, 21.03], [-0.19, 1.75, 21.03], [-3.0, 1.79, 20.3], [-1.54, 4.33, 20.4], [-4.45, -0.85, 20.4]], "relaxed_positions_A": [[-5.99, 1.73, 7.19], [-4.49, 0.86, 9.34], [-5.99, 0.0, 10.5], [-5.99, 1.73, 11.65], [-4.49, 0.86, 13.79], [-6.0, 1.72, 15.96], [-5.99, -0.02, 17.11], [-4.5, 0.87, 18.26], [-3.0, 1.73, 7.19], [-1.5, 0.86, 9.34], [-3.0, 0.0, 10.5], [-3.0, 1.73, 11.65], [-1.5, 0.86, 13.79], [-3.0, 1.73, 15.92], [-3.0, 0.02, 17.05], [-1.5, 0.87, 18.25], [-4.49, -0.87, 7.19], [-3.0, 3.46, 9.34], [-4.49, 2.59, 10.5], [-4.49, -0.86, 11.65], [-2.99, 3.46, 13.79], [-4.5, -0.86, 15.92], [-4.52, 2.6, 17.07], [-3.0, 3.49, 18.16], [-0.0, 1.73, 7.19], [-5.99, -1.73, 9.34], [-0.0, 0.0, 10.5], [-0.01, 1.73, 11.65], [-5.99, -1.73, 13.79], [-7.48, -0.87, 15.96], [-0.01, 5.17, 17.11], [-6.01, -1.75, 18.32], [-1.5, 4.32, 7.19], [-0.0, 3.46, 9.34], [-1.5, 2.59, 10.5], [-1.5, 4.32, 11.65], [0.0, 3.46, 13.79], [-1.49, 4.32, 15.92], [-1.48, 2.6, 17.07], [-7.48, 0.84, 18.31], [-6.72, 0.47, 33.21], [-6.73, -2.12, 33.2], [-4.5, 1.77, 32.18], [-1.48, 1.77, 32.18], [-2.98, -0.82, 32.19], [-0.45, 4.36, 31.12], [-5.52, -0.82, 31.12], [-2.99, 3.06, 29.75], [-2.99, 0.47, 29.75], [-5.49, 1.77, 29.74], [-0.48, 1.77, 29.74], [-5.58, -0.82, 28.31], [-0.4, 4.36, 28.31], [-2.99, -0.83, 27.39], [-1.47, 1.77, 27.25], [-4.52, 1.77, 27.24], [-6.73, -2.12, 26.23], [-6.73, 0.47, 26.23], [-4.53, -0.81, 25.25], [-1.45, 4.36, 25.24], [-2.99, 1.76, 25.1], [-0.43, 1.77, 24.13], [-5.55, 1.78, 24.13], [-2.99, 0.44, 22.78], [-2.99, 3.05, 22.78], [-5.51, -0.8, 22.79], [-0.47, 4.37, 22.79], [-5.78, 1.75, 21.04], [-0.19, 1.76, 21.05], [-2.99, 1.78, 20.36], [-1.53, 4.32, 20.43], [-4.45, -0.86, 20.44]], "largest_force_eV_per_A": 0.03}, "run_times": ["structure search with the learned potential PET-MAD and D3 (72 atoms): 120 s on 16 vCPUs (AMD EPYC).", "r²SCAN+rVV10 relaxation of a slab in our DFT code, 7 runs (32 to 72 atoms): 46 to 154 s each on 16 vCPUs (AMD EPYC).", "r²SCAN+rVV10 single point of a slab in our DFT code, 7 runs (32 to 72 atoms): 38 to 197 s each on 16 vCPUs (AMD EPYC)."]}